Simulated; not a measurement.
{"series": "Substitutional Sb at the 30° Shockley partial in diamond-cubic elements", "what_changes": "the host", "about": "These values are gathered from the members' own records, and the series may have further members that aren't given here. A pair of members is compared in the methods that have both. The methods disagree on it if two put it in opposite orders, each by more than any stated margin, and it's otherwise too close to tell if one is within that margin. Signs are counted likewise. A percentage is null where the mean size is within the margin. Agreement between methods doesn't show that they're right.", "quantities": [{"quantity": "the binding energy at the best place found, with the Fermi level at mid-gap unless a note says otherwise, in eV (positive for attraction)", "methods_and_checks": ["Plane-wave PAW DFT, on periodic arrays of dislocations 1 to 4 nm apart. r²SCAN relaxed the structures, and the other methods are single points. This kind of calculation missed its small check against measurements. In Si, r²SCAN binds neutral O 44% and neutral B 90% more strongly than measured, and neutral Au 53% more weakly, though measurements average over sites. A weaker check of sites, mostly against images of nitride alloys, passed with 9 of 10: in eight cases in GaN, AlN and diamond (four from one experiment) r²SCAN puts the solute on the observed side of the core, as its size alone would, and in GaN it picks the dislocation that gathers more Al, but not the one that gathers more Mg. Binding energies in other hosts, and the charge levels, are unchecked."], "members": [{"member": "Si", "note": "Its charge is +1 at the core and +1 in the perfect crystal.", "r²SCAN": 0.22, "HSE06": 0.2, "dielectric-dependent r²SCAN hybrid": 0.21}, {"member": "Ge", "note": "Its charge is +1 at the core and +1 in the perfect crystal. Its record lists doubts.", "r²SCAN": 0.19, "HSE06": 0.17, "dielectric-dependent r²SCAN hybrid": 0.19}], "agreement": {"margin": 0.03, "all methods": {"on_each_member's_sign": {"agree": 2, "disagree": 0}, "on_each_pair's_order": {"agree": 0, "disagree": 0, "too_close_to_tell": 1}}, "HSE06 against r²SCAN": {"on_each_member's_sign": {"agree": 2, "disagree": 0}, "on_each_pair's_order": {"agree": 0, "disagree": 0, "too_close_to_tell": 1}, "mean_difference": -0.02, "mean_absolute_difference_as_percent_of_the_mean_size": 9.8, "mean_absolute_difference_in_changes_between_members_as_percent_of_their_mean_size": null}, "dielectric-dependent r²SCAN hybrid against r²SCAN": {"on_each_member's_sign": {"agree": 2, "disagree": 0}, "on_each_pair's_order": {"agree": 0, "disagree": 0, "too_close_to_tell": 1}, "mean_difference": -0.005, "mean_absolute_difference_as_percent_of_the_mean_size": 2.4, "mean_absolute_difference_in_changes_between_members_as_percent_of_their_mean_size": null}}}]}